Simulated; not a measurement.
{"title": "A matched pair for the selective deposition of Ru: Ru(EtCp)₂, with aniline as the inhibitor, on Ru(0001) and on Ta₂O₅", "precursor": "Ru(EtCp)₂ [bis(ethylcyclopentadienyl)ruthenium]", "inhibitor": "aniline", "co-reactant": "H₂ [hydrogen]", "series": ["Selective deposition: Ru(EtCp)₂ [bis(ethylcyclopentadienyl)ruthenium], after each inhibitor, on two surfaces. The first is bare Ru(0001), and the second is amorphous Ta₂O₅ with 4.7 OH per nm²", "Selective deposition: Ru(EtCp)₂ [bis(ethylcyclopentadienyl)ruthenium], after aniline, on two surfaces. The first is bare Ru(0001), and the second is each member in turn"], "method": "Plane-wave PAW DFT, on periodic slabs. Learned potentials quenched any glass and proposed the poses and paths, and r²SCAN+rVV10 refined the lowest, so it gives the structures, bond lengths and charges. The other functionals' energies are single points on those structures, with hybrids only where the slab has a gap. A lower pose or path may exist, and only a few sorts of first reaction were searched. On a layer those were up to three sorts at what is left of the surface, and one attack on the inhibitor.", "known_errors": "Such calculations failed our test of whether they predict a measured selectivity. A kinetic rule, which we fixed beforehand, turned their energies into a call of growth on one surface, on the other, or with no selectivity. It was right for 22 of 50 published cases (44%), where always saying “no selectivity” is right for 25. Of the 25 selective cases it got 6 and had 3 backwards, and it called 9 of the other 25 selective. Where all the functionals agreed it was right for 19 of 38. On 24 further cases it got 11, as does that same guess. This tests the slabs, the energies and that rule together, and says nothing of any one energy's accuracy. The simpler comparisons of rates that are given here weren't tested themselves, and neither they nor the methods' agreement should be read as a forecast of whether or where a film grows. Each surface is one small, ideal patch, which is taken to stay as it is. A rate is that of the most reactive site that was found, however scarce, so a face with few such sites can seem as reactive as one with many. Steps, grain boundaries, dirt, later reactions, the precursor's decomposition in the gas and the growth of nuclei are left out, so a ratio of first steps' rates isn't a film's selectivity. This method's transition states missed our check against measurements: r²SCAN+rVV10 put 18 of 19, mostly of small molecules on silicon and metals, lower against the gas than experiments do, and was off by 0.38 eV on average (76% of their mean size, or 3.7 decades in a rate at 250 °C), and rev-vdW-DF2 by 0.30 eV (59%). A second check judged r²SCAN+rVV10's mean errors by pass marks that we fixed beforehand. Its measurements are mostly of small molecules, and its desorptions mostly of weakly bound ones, near 200 K. The 55 free-energy barriers to desorption from metals were 22% off, mostly too high, which passes, but is no better than guessing one value for all (rev-vdW-DF2 was 30% off, mostly too low, and misses). Without Au and Ag r²SCAN+rVV10's error is 32%, which would miss. The 31 on bare oxides and graphite were 18% off, which passes (rev-vdW-DF2 was 29% off, and misses). The 20 prefactors of desorption were 1.5 decades off, mostly too high, which only just passes, but is no better than guessing one value for all. The 16 free-energy barriers to a first reaction on metals were 26% off, mostly too low, which misses (rev-vdW-DF2 was 26% off, mostly too low, and misses). The 14 free-energy barriers to a layer's decomposition on metals were 51% off, mostly too high, which misses, and is no better than guessing one value for all (rev-vdW-DF2 was 50% off, and misses). The worst was four times too high, in a perfect layer that left its fragments no free site, and 3 more layers gave no value. The 10 chances that a precursor reacts at a collision were 4.2 decades off, too high in 8, which misses, and is no better than guessing one value for all (rev-vdW-DF2 was 4.0 decades off, too high in 8, and misses). About half of those references are our estimates from the dose that saturates a face, whereas the calculation is for its best site. The 12 chances that H₂ or CH₄ reacts at a collision with a metal were 1.6 decades off, too high in 12, which passes (rev-vdW-DF2 was 1.0 decades off, too high in 10, and passes). The 43 full layers' densities were 27% off, which misses. On metals the outcome was right for 42 of 43 molecules that react on heating, and 18 of 27 that leave whole, which misses. Another 5 of its slowest cases hadn't ended. No rate was checked for a precursor of Mo, Ru or Hf, on a native oxide, or for any precursor on a layer. The Ta₂O₅ slab isn't in its lowest form. The values here count from the slab as it was prepared, unless they say otherwise.", "definitions": "Energies are electronic ones, in eV, with no zero-point term. A binding energy, a top and a reaction energy count from the surface and the molecule apart, and are negative where they lie lower. A reaction's top is its highest saddle, or what stands in for one, and its products may lie higher still. Its barrier is that top above the whole molecule's bound state, as it's given. No barrier was searched between that state and the gas or a path's start, so the desorption barrier is taken as the binding's size. A reaction's values are those of the site where its path was followed, and its product may lie lower at another. A table of the fastest reaction's rates takes each method's own fastest at each temperature. But on a layer each reaction's way in from the gas was followed too, and gives the top where it's the harder step. A layer's loss counts from the intact layer, with any co-reactant apart. It's that of one of the better-held molecules, so a weaker one may go sooner, and the last ones later. A method that has no value for it is given r²SCAN+rVV10's in the fates. Those and the uptakes are a freshly dosed layer's, before any co-reactant. A star marks what is bound to the surface, and ·H a molecule or ligand that has taken up a hydrogen.", "rates": {"about": "Rates are by transition-state theory, from each named method's energies on r²SCAN+rVV10's structures, with a value for each temperature. The spread is the range of the methods' logarithms. rev-vdW-DF2 and optB88-vdW are close kin, so their agreement shows little. Gases are ideal, with their translation, rigid rotation, symmetry number and spin. Calculated vibrations are r²SCAN+rVV10's harmonic ones, of the whole molecule and of the surface's light atoms that it engages. A small imaginary one counts as real, and any under 50 cm⁻¹ is raised to that. Estimated vibrations come from a rule of ours, which turns a gas's rigid motions into soft vibrations and is fitted to calculated ones, so their prefactors are only typical ones. On 919 calculated states, most of them outside that fit, it misses the free energy's thermal part by 12% on average (about 13-fold in a rate at 280 °C), and by far more with bulky ligands, so it's shifted to match a like calculated state where there is one. For a bulky precursor that is bonded or reacting on an insulator's layer, that shift instead comes from fits of ours to how tightly its structure is held, made on about 4,000 calculated states. With each face left out in turn, they miss those states' thermal part by 5% on average (about threefold in a rate at 250 °C). They're less sure in the most crowded states, and at a top that is no saddle. On a conductor's layer the same fits are used, and are less sure, since they were made on insulators. They're corrected there by half of their mean miss on the clean face, for that precursor or else for others. Every site is taken to cover 0.2 nm², to match the calculated one, to ignore its neighbours and to trap each molecule that strikes it while it's empty. Desorption follows from that by detailed balance. “At once” marks a constant over kT/h, about 10¹³ s⁻¹, where this theory fails and no spread is given. A reaction's rate is how fast an unreacted site is converted for good, if that were its only reaction. A product can fall back until its by-product leaves, or until a further step uses it up, which is assumed to take a second. Only the time that a site spends unreacted is counted, so a rate can exceed that step's. A layer's group that leaves as a molecule counts as lost only once it's in the gas. An H atom that splits off an arriving molecule on a metal is assumed not to return. The rate includes the wait for a molecule, so it can't exceed the collisions, and methods that all reach that limit may still differ on the barrier. Tunnelling, other conformers and a weakly bound molecule's free gliding are left out, so the spread isn't the whole error. These are single steps on an ideal face, and not rates of growth.", "celsius": [150, 250, 350], "pressures_Pa": {"precursor": 10, "inhibitor": 100, "co-reactant": 100}}, "surfaces": {"Ru(0001)": {"is": "bare Ru(0001)", "work_function_eV": {"r²SCAN+rVV10": 5.15}}, "Ta₂O₅": {"is": "amorphous Ta₂O₅ with 4.7 OH per nm²", "note": "This is one patch of 1.3 nm² of one glass, whose sites differ from each other and from other patches'.", "slab's_band_edges_from_the_vacuum_eV": {"r²SCAN+rVV10": {"highest_filled": -6.63, "lowest_empty": -2.87}, "HSE06-D3(BJ)": {"highest_filled": -7.41, "lowest_empty": -2.54}}}}, "precursor_on_the_clean_surfaces": {"Ru(0001)": {"doubts": ["Some of these results are doubtful; see the notes after them."], "whole_molecule": {"shortest_distances_Å": {"its Ru to the face's Ru": 2.56, "its C to the face's Ru": 2.14}, "its_most_stretched_bond": "Ru–C, by 114%", "bader_charge_of_the_bound_molecule_e": -0.38, "binding_energy_eV": {"r²SCAN+rVV10": -3.15, "rev-vdW-DF2": -2.7, "optB88-vdW": -2.62, "spread": "0.53 eV (17%)"}, "vibrations": "calculated", "desorption": {"log10_prefactor_per_second_at_250_C": 18.1, "log10_rate_constant_per_second": {"r²SCAN+rVV10": [-20.3, -13.0, -8.0], "rev-vdW-DF2": [-15.0, -8.6, -4.3], "optB88-vdW": [-14.0, -7.9, -3.7], "spread": [6.3, 5.1, 4.3]}}}, "fastest_reaction_by_r²SCAN+rVV10_at_250_C": {"equation": "Ru(EtCp)₂ → C₁₄H₁₇Ru* + H*, by C–H scission", "doubts": ["Its top is the highest structure on the lowest way through all that DFT's search calculated, and may be no true saddle.", "Some of these results are doubtful; see the notes after them."], "sort": "scission of one of its C–H bonds", "lengths_at_its_top_Å": {"C–H, parting": 1.44}, "bader_charge_of_the_gas's_atoms_at_its_end_e": -0.59, "reaction_energy_eV": {"r²SCAN+rVV10": -3.94, "rev-vdW-DF2": -3.44, "optB88-vdW": -3.31, "spread": "0.63 eV (16%)"}, "vibrations": "calculated", "log10_prefactor_per_second_at_250_C": 13.0, "notes_on_the_results": {"doubts": ["An approximate top stands in for its transition state, so its rate is rough.", "On its path the molecule comes near its periodic image, so the values include that contact."]}}, "other_reactions": [{"equation": "Ru(EtCp)₂ → Ru(EtCp)* + EtCp*", "no_result": "DFT followed it, but its top, its product or its rate was unsound, so its values are left out. As calculated it wasn't clearly faster than those that are given, though it might be."}], "notes_on_the_results": {"doubts": ["The bound molecule comes within 2.3 Å of its periodic image, so its energy includes that contact.", "The bound molecule has a bond far longer than in the gas (Ru–C, by 114%), so it's only loosely called whole. Its binding, and the barriers that count from it, are those of a molecule that has already opened or partly come apart."]}}}, "inhibitor_on_the_clean_surfaces": {"Ru(0001)": {"whole_molecule": {"shortest_distances_Å": {"its C to the face's Ru": 2.15, "its N to the face's Ru": 2.21}, "its_most_stretched_bond": "C–C, by 4%", "bader_charge_of_the_bound_molecule_e": -0.29, "binding_energy_eV": {"r²SCAN+rVV10": -3.48, "rev-vdW-DF2": -3.03, "optB88-vdW": -2.75, "spread": "0.73 eV (21%)"}, "vibrations": "calculated", "desorption": {"log10_prefactor_per_second_at_250_C": 19.0, "log10_rate_constant_per_second": {"r²SCAN+rVV10": [-22.2, -14.3, -8.9], "rev-vdW-DF2": [-16.8, -10.0, -5.3], "optB88-vdW": [-13.5, -7.2, -3.0], "spread": [8.7, 7.1, 5.9]}}}, "fastest_reaction_by_r²SCAN+rVV10_at_250_C": {"equation": "aniline → NHPh* + H*, by N–H scission", "doubts": ["Some of these results are doubtful; see the notes after them."], "sort": "scission of its N–H bond", "lengths_at_its_top_Å": {"N–H, parting": 1.45}, "bader_charge_of_the_gas's_atoms_at_its_end_e": -1.01, "reaction_energy_eV": {"r²SCAN+rVV10": -3.47, "rev-vdW-DF2": -3.03, "optB88-vdW": -2.73, "spread": "0.74 eV (21%)"}, "vibrations": "calculated and estimated", "log10_prefactor_per_second_at_250_C": 13.3, "notes_on_the_results": {"doubts": ["By r²SCAN+rVV10 at 250 °C its H could return within a second, so its rate holds only if that H is carried off.", "Its reaction energy is that of a lower form of the product, to which no way was calculated."]}}, "other_reactions": [{"equation": "aniline → C₆H₆N* + H*, by C–H scission", "r²SCAN+rVV10": {"reaction_energy_eV": -3.14}}]}, "Ta₂O₅": {"cell": "1.27 nm², 102 atoms before the gas, 1×1 k-points and 540 eV", "whole_molecule": {"shortest_distances_Å": {"its N to the face's Ta": 2.4, "its H to the face's O": 2.25}, "its_most_stretched_bond": "N–C, by 3%", "bader_charge_of_the_bound_molecule_e": 0.12, "binding_energy_eV": {"r²SCAN+rVV10": -1.49, "rev-vdW-DF2": -1.35, "optB88-vdW": -1.59, "HSE06-D3(BJ)": -1.62, "ωB97M-V": -1.59, "spread": "0.27 eV (18%)"}, "vibrations": "calculated", "desorption": {"log10_prefactor_per_second_at_250_C": 18.0, "log10_rate_constant_per_second": {"r²SCAN+rVV10": [1.9, 5.0, 7.1], "rev-vdW-DF2": [3.5, 6.3, 8.2], "optB88-vdW": [0.7, 4.0, 6.3], "HSE06-D3(BJ)": [0.3, 3.7, 6.0], "ωB97M-V": [0.7, 4.0, 6.3], "spread": [3.2, 2.6, 2.2]}}}, "fastest_reaction_by_r²SCAN+rVV10_at_250_C": {"equation": "OH* + aniline → NHPh* + H₂O", "sort": "condensation of its N–H with the face's O–H group", "lengths_at_its_top_Å": {"N–H, parting": 1.4, "H–O, forming": 1.13, "Ta–N, forming": 2.2}, "desorption_barrier_of_the_by_product_eV": {"r²SCAN+rVV10": 0.76, "rev-vdW-DF2": 0.64, "optB88-vdW": 0.7, "HSE06-D3(BJ)": 0.61, "ωB97M-V": 0.68, "spread": "0.15 eV (20%)"}, "vibrations": "calculated", "log10_prefactor_per_second_at_250_C": 12.6}, "other_reactions": [{"equation": "aniline → NHPh* + H*, by N–H scission", "r²SCAN+rVV10": {"reaction_energy_eV": -0.54}, "notes_on_the_results": {"doubts": ["At 250 °C its product mostly falls back."]}}]}}, "inhibitor_layers": {"Ru(0001)": {"form": "a layer of C₆H₆N from aniline, held by N–Ru and C–Ru bonds (aniline → C₆H₆N* + ½ H₂)", "molecules_in_the_cell": 3, "molecules_per_nm2": 1.9, "height_Å": 2.6, "bonds_to_the_face": {"N–Ru": {"for_each_molecule": 1.0, "mean_Å": 2.14}, "C–Ru": {"for_each_molecule": 4.7, "mean_Å": 2.28}}, "share_of_the_face_hidden_from_above": 0.74, "widest_opening_from_above_Å": 3.6, "widest_opening_with_one_missing_Å": 6.8, "energy_of_adding_the_first_eV": {"r²SCAN+rVV10": -2.85, "rev-vdW-DF2": -2.47, "optB88-vdW": -2.26, "spread": "0.59 eV (21%)"}, "loss_by_H₂": {"equation": "C₆H₆N* + H₂ → aniline + H*", "doubts": ["Some of these results are doubtful; see the notes after them."], "note": "In r²SCAN+rVV10 its top is crossed far faster than this, and the rate is set by the escape of what leaves.", "reaction_energy_with_the_by_product_adsorbed_eV": {"rev-vdW-DF2": -0.86, "optB88-vdW": -0.77}, "reaction_energy_with_the_by_product_in_the_gas_eV": {"r²SCAN+rVV10": 1.84, "rev-vdW-DF2": 1.58, "optB88-vdW": 1.45, "spread": "0.39 eV (21%)"}, "vibrations": "calculated", "log10_rate_per_molecule_per_second": {"r²SCAN+rVV10": [-14.5, -9.3, -6.3], "rev-vdW-DF2": [-10.7, -6.8, -4.2], "optB88-vdW": [-9.2, -5.6, -3.2], "spread": [5.3, 3.7, 3.1]}, "notes_on_the_results": {"doubts": ["The layer is crowded, in that its weakest molecule gains 0.5 eV less than a lone one in r²SCAN+rVV10. Any one molecule's loss can relieve that, so a fast loss may only thin the layer."]}}}, "Ta₂O₅": {"form": "a layer of C₆H₆N from aniline, held by N–Ta bonds, in place of some of the face's OH (aniline + OH* → C₆H₆N* + H₂O)", "molecules_in_the_cell": 5, "molecules_per_nm2": 3.9, "height_Å": 3.8, "bonds_to_the_face": {"N–Ta": {"for_each_molecule": 1.2, "mean_Å": 2.1}}, "hydrogen_bonds": {"its N–H to the face's O": {"for_each_molecule": 0.2, "mean_Å": 2.3}}, "share_of_the_face_hidden_from_above": 0.93, "widest_opening_from_above_Å": 1.3, "widest_opening_with_one_missing_Å": 3.0, "face's_protons_left_in_the_cell": {"O–H": 1}, "energy_of_adding_the_first_eV": {"r²SCAN+rVV10": 0.07, "rev-vdW-DF2": 0.13, "optB88-vdW": -0.04, "HSE06-D3(BJ)": -0.17, "ωB97M-V": -0.01, "spread": "0.30 eV"}, "loss_by_H₂": {"equation": "C₆H₆N* + H₂ → aniline + H*", "doubts": ["Some of these results are doubtful; see the notes after them."], "reaction_energy_with_the_by_product_in_the_gas_eV": {"r²SCAN+rVV10": 1.53, "rev-vdW-DF2": 1.39, "optB88-vdW": 1.71, "HSE06-D3(BJ)": 1.57, "ωB97M-V": 1.7, "spread": "0.32 eV (21%)"}, "vibrations": "calculated", "log10_rate_per_molecule_per_second": {"r²SCAN+rVV10": [-11.1, -8.3, -6.4], "rev-vdW-DF2": [-11.4, -8.6, -6.6], "optB88-vdW": [-12.4, -9.2, -7.1], "HSE06-D3(BJ)": [-11.8, -8.9, -6.9], "ωB97M-V": [-14.2, -10.8, -8.5], "spread": [3.1, 2.5, 2.1]}, "notes_on_the_results": {"doubts": ["The layer is crowded, in that its weakest molecule gains 0.3 eV less than a lone one in r²SCAN+rVV10. Any one molecule's loss can relieve that, so a fast loss may only thin the layer."]}}, "notes_on_the_results": {"doubts": ["At 200 °C, with the inhibitor at 100 Pa and what it gives off at 0.1 Pa, this layer's free energy is about 0.3 eV a cell above that of a layer of 3 molecules, by r²SCAN+rVV10 and a lone molecule's thermal terms. So it would fill only with more of the inhibitor, or less of that gas."]}}}, "precursor_on_a_full_layer": {"Ru(0001)": {"cell": "1.57 nm², with 139 atoms in the slab and its layer, 2×2 k-points and a cutoff of 510 eV", "not_searched": ["No further reaction was searched, since in the learned potential the precursor reacts freely with the face itself."], "whole_molecule": {"shortest_distances_Å": {"its H to the face's Ru": 2.76}, "height_of_its_Ru_above_the_undisturbed_layer's_highest_heavy_atom_Å": 3.2, "bader_charge_of_the_bound_molecule_e": -0.05, "binding_energy_eV": {"r²SCAN+rVV10": -1.04, "rev-vdW-DF2": -0.87, "optB88-vdW": -1.16, "spread": "0.29 eV (28%)"}, "vibrations": "estimated", "desorption": {"log10_prefactor_per_second_at_250_C": 18.2, "log10_rate_constant_per_second": {"r²SCAN+rVV10": [7.2, 9.3, 10.8], "rev-vdW-DF2": [9.2, 11.0, 12.1], "optB88-vdW": [5.8, 8.2, 9.8], "spread": [3.4, 2.8, 2.3]}}}, "fastest_reaction_by_r²SCAN+rVV10_at_250_C": {"equation": "Ru(EtCp)₂ → C₁₄H₁₇Ru* + H*, by C–H scission", "doubts": ["Some of these results are doubtful; see the notes after them."], "sort": "scission of one of its C–H bonds", "lengths_at_its_top_Å": {"C–H, parting": 1.45}, "reaction_energy_eV": {"r²SCAN+rVV10": -1.58, "rev-vdW-DF2": -1.19, "optB88-vdW": -1.29, "spread": "0.39 eV (25%)"}, "vibrations": "estimated", "log10_prefactor_per_second_at_250_C": 12.8, "notes_on_the_results": {"doubts": ["By r²SCAN+rVV10 at 250 °C its H could return within a second, so its rate holds only if that H is carried off."]}}}, "Ta₂O₅": {"note": "These take the layer as given, though r²SCAN+rVV10 doesn't show it to stay at 150 °C.", "cell": "1.27 nm², with 157 atoms in the slab and its layer, 1×1 k-points and a cutoff of 540 eV", "not_searched": ["The layer leaves no site for exchange of its EtCp with the face's O–H.", "The clean face's reaction Ru(EtCp)₂ → Ru(EtCp)* + EtCp* wasn't searched here."], "whole_molecule": {"shortest_distances_Å": {"its H to an inhibitor's C": 2.66}, "height_of_its_Ru_above_the_undisturbed_layer's_highest_heavy_atom_Å": 1.5, "bader_charge_of_the_bound_molecule_e": -0.01, "binding_energy_eV": {"r²SCAN+rVV10": -0.71, "rev-vdW-DF2": -0.65, "optB88-vdW": -0.97, "HSE06-D3(BJ)": -0.8, "ωB97M-V": -0.87, "spread": "0.32 eV (45%)"}, "vibrations": "estimated", "desorption": {"log10_prefactor_per_second_at_250_C": 18.2, "log10_rate_constant_per_second": {"r²SCAN+rVV10": [11.1, 12.5, "at once"], "rev-vdW-DF2": [11.9, "at once", "at once"], "optB88-vdW": [8.0, 10.0, 11.3], "HSE06-D3(BJ)": [10.1, 11.6, 12.7], "ωB97M-V": [9.1, 10.9, 12.1], "spread": [3.9, null, null]}}}}}, "precursor_on_a_layer_with_one_molecule_missing": {"Ru(0001)": {"cell": "1.57 nm², with 126 atoms in the slab and its layer, 2×2 k-points and a cutoff of 510 eV", "not_searched": ["No further reaction was searched, since in the learned potential the precursor reacts freely with the face itself."], "whole_molecule": {"shortest_distances_Å": {"its C to the face's Ru": 2.17, "its Ru to the face's Ru": 2.52}, "height_of_its_Ru_above_the_undisturbed_layer's_highest_heavy_atom_Å": 0.0, "bader_charge_of_the_bound_molecule_e": -0.59, "binding_energy_eV": {"r²SCAN+rVV10": -1.99, "rev-vdW-DF2": -1.62, "optB88-vdW": -1.64, "spread": "0.37 eV (19%)"}, "vibrations": "estimated", "desorption": {"log10_prefactor_per_second_at_250_C": 19.0, "log10_rate_constant_per_second": {"r²SCAN+rVV10": [-4.4, 0.1, 3.1], "rev-vdW-DF2": [0.0, 3.7, 6.1], "optB88-vdW": [-0.2, 3.5, 6.0], "spread": [4.4, 3.6, 3.0]}}}, "fastest_reaction_by_r²SCAN+rVV10_at_250_C": {"equation": "Ru(EtCp)₂ → C₁₄H₁₇Ru* + H*, by C–H scission", "sort": "scission of one of its C–H bonds", "lengths_at_its_top_Å": {"C–H, parting": 1.45}, "reaction_energy_eV": {"r²SCAN+rVV10": -2.4, "rev-vdW-DF2": -1.94, "optB88-vdW": -1.83, "spread": "0.57 eV (24%)"}, "vibrations": "estimated", "log10_prefactor_per_second_at_250_C": 12.6}}, "Ta₂O₅": {"note": "These take the layer as given, though r²SCAN+rVV10 doesn't show it to stay at 150 °C.", "cell": "1.27 nm², with 146 atoms in the slab and its layer, 1×1 k-points and a cutoff of 540 eV", "doubts": ["Some of these results are doubtful; see the notes after them."], "not_searched": ["The clean face's reaction Ru(EtCp)₂ → Ru(EtCp)* + EtCp* wasn't searched here."], "whole_molecule": {"shortest_distances_Å": {"its C to an inhibitor's H": 2.48}, "height_of_its_Ru_above_the_undisturbed_layer's_highest_heavy_atom_Å": 1.4, "bader_charge_of_the_bound_molecule_e": 0.01, "binding_energy_eV": {"r²SCAN+rVV10": -0.75, "rev-vdW-DF2": -0.66, "optB88-vdW": -0.94, "HSE06-D3(BJ)": -0.8, "ωB97M-V": -0.84, "spread": "0.28 eV (37%)"}, "vibrations": "estimated", "desorption": {"log10_prefactor_per_second_at_250_C": 18.2, "log10_rate_constant_per_second": {"r²SCAN+rVV10": [10.6, 12.1, 13.1], "rev-vdW-DF2": [11.7, 13.0, "at once"], "optB88-vdW": [8.4, 10.3, 11.5], "HSE06-D3(BJ)": [10.0, 11.6, 12.6], "ωB97M-V": [9.6, 11.3, 12.4], "spread": [3.3, 2.7, null]}}}, "other_reactions": [{"equation": "[C₆H₅N]H* + Ru(EtCp)₂ → [C₆H₅N]Ru(EtCp)* + EtCpH, where the inhibitor's group is in square brackets", "r²SCAN+rVV10": {"reaction_energy_with_the_by_product_in_the_gas_eV": 2.26}}], "notes_on_the_results": {"doubts": ["The bound precursor comes within 2.9 Å of its periodic image, so its energy includes that contact."]}}}, "comparison": {"about": "These are calculated steps on ideal slabs, and no forecast of whether or where a film grows, even where the methods agree. A rule that we built on such steps called 22 of 50 published cases of selective deposition rightly (44%), where always saying “no selectivity” gets 25. What follows comes from the same states as the rates above. The precursor's uptake is how often an empty site gains it for at least a second. Where the bound molecule stays that long, every collision is assumed to count, less any that a calculated saddle before that state turns back. Otherwise it's the collisions times the chance of its likeliest reaction that leaves its central atom there. It has a range where a product can fall back or carry that atom off, or where the whole molecule, if it ignored its neighbours, would fill most sites but leaves within a second, as the further step that uses that state up takes a second or no time. Where r²SCAN+rVV10 has a by-product leave within that second, its calculated exit is the further step, and gives no range. By our own criterion the inhibitor stays where a lone molecule takes the layer's form within 100 s at 100 Pa, and then can't return to the gas within a second. A form that loses an H to a metal, or an acidic one to a bare metallic nitride's N or a metal's adsorbed O (whose hop to the metal is assumed), stays instead unless it's over 0.2 eV uphill in free energy, with that H adsorbed or gone as H₂ at 0.1 Pa, and always where we lack the H's energy. The layer is then taken to be complete, unless heat removes one of its molecules, or takes one over the top of a scission on a metal (other than a β hydrogen's), within a second, which may only thin it, and the precursor then has no rate. Nor has it where a form that wouldn't last crosses such a top, or loses one of two fragments other than H, sooner than it returns to the gas. Otherwise, where no form stays the surface is taken to be clean, though a few molecules may still break there, and where only another form does, whose layer wasn't calculated, the precursor has no rate. A layer is full by our own cut-off on what a further molecule gains, and a missing molecule's site is as it was before the inhibitor came. Further bonds, cross-links and reactions of a molecule's leftover ligands are left out, and only a few sorts of loss were searched. A form that has given off a by-product is assumed not to return, though on a hydroxylated oxide it might, by taking a neighbouring OH's proton.", "the_inhibitor's_fate": {"Ru(0001)": {"note": "These leave out its decomposition, which has no calculated rate.", "r²SCAN+rVV10": ["stays unless it decomposes", "stays unless it decomposes", "stays unless it decomposes"], "rev-vdW-DF2": ["stays unless it decomposes", "stays unless it decomposes", "stays unless it decomposes"], "optB88-vdW": ["stays unless it decomposes", "stays unless it decomposes", "stays unless it decomposes"]}, "Ta₂O₅": {"note": "These leave out its decomposition, which has no calculated rate.", "r²SCAN+rVV10": ["reacts too slowly to stay", "stays but may not fill its layer", "stays but may not fill its layer"], "rev-vdW-DF2": ["stays but may not fill its layer", "stays but may not fill its layer", "stays"], "optB88-vdW": ["reacts too slowly to stay", "stays", "stays"], "HSE06-D3(BJ)": ["reacts too slowly to stay", "stays", "stays"], "ωB97M-V": ["reacts too slowly to stay", "stays", "stays"]}}, "log10_of_the_precursor's_uptake_on_Ru(0001)_over_that_on_Ta₂O₅": {"without the inhibitor": {"r²SCAN+rVV10": ["0.0 to 10.2", 8.6, 8.0], "rev-vdW-DF2": [11.0, 9.8, 9.2], "optB88-vdW": ["0.0 to 6.9", "0.0 to 5.8", 5.7], "spread": [11.0, 9.8, 3.5]}}, "at_250_C": {"the inhibitor": "By r²SCAN+rVV10, on Ru(0001) the inhibitor stays unless it decomposes, and on Ta₂O₅ it stays but may not fill its layer. On Ru(0001) one more molecule would still lower the free energy, by about 0.2 eV, so a real layer may be denser, and may block better. On Ru(0001) no rate is given for the layer's loss by heat. On Ta₂O₅ the full layer's free energy is about 0.3 eV a cell above that of 3 of its 5 molecules, with its by-product at 0.1 Pa, so it may not fill. On Ta₂O₅ no rate is given for the layer's loss by heat. The film's own surface is like Ru(0001), so in this model further doses of the inhibitor would fare on the film as they do there.", "without the inhibitor": "By r²SCAN+rVV10, on Ru(0001) the precursor binds by 3.2 eV and stays, and is assumed to be taken up at every collision, which is an upper limit, as any barrier on its way in is left out. On Ru(0001) its bound state already has a bond far longer than in the gas, and so is partly reacted. On Ta₂O₅ the precursor is taken up by reacting (O–H* + Ru(EtCp)₂ → O–Ru(EtCp)* + EtCpH), at about 10^-4 s⁻¹. Its calculated uptake is at least tenfold faster on Ru(0001) by r²SCAN+rVV10 and rev-vdW-DF2, but left undecided between the two by optB88-vdW."}}}